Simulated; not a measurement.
{"material": "Fm-3m NbN(100) on P6₃/mmc AlTi₄N₃(0001)", "family": "joints between two conductors", "design": {"substrate": "AlTi4N3", "film": "NbN", "fit": 1}, "method": "One abrupt interface between two stoichiometric slabs in vacuum, at 0 K, with the film strained to the substrate. Indices are on the axes of each space group's standard setting. Each crystal was relaxed beforehand in r²SCAN+rVV10 in VASP. The learned potential PET-MAD ranked its faces and endings, and with D3 chose the arrangement, and but for magnetic metals and some other magnets set the film's thinning and inner displacements and each slab's far face, which DFT holds as they are. r²SCAN+rVV10 in our DFT code (PAW, 480 eV, dipole correction) relaxed up to 6 Å on each side of the interface, and the same atoms of each slab alone, for up to three pairs of endings. The values are those of the pair with the highest work of separation less the cost of its two cuts, which is the potential's less what the bare slabs gain in DFT.", "check_against_measurements": {"summary": "The works were compared with published values for 30 pairs. The 6 pairs of solid elements, whose values rest on estimated surface energies, were 0.27 J/m² off (root mean square), but the 24 of a metal on a carbide, nitride or boride, mostly measured as liquid drops and then raised by 28% (the median by which the solid metals' calculated surface energies exceed their liquids' measured surface tensions), were 1.3 J/m² too high on average, and their differences hardly beat predicting none (1.15 against 1.26 J/m²). The work functions of 41 faces, nearly all of elements, were 0.31 eV off, and 0.11 eV too low on average. Works between other compounds, and the distance, are unchecked. About a fifth of the library was added after this comparison: most of its magnets, ordered alloys and semimetals, every crystal of over 24 atoms, and those with Pr, Nd or a noble gas.", "properties": {"work of separation": {"bar": "missed, with an error in a change of 1.18 J/m², against a bar of 0.45 and 1.44 for predicting no change", "least_change_taken_as_resolved": "1.45 J/m²"}, "contact potential": {"bar": "missed, with an error in a change of 0.41 eV, against a bar of 0.30 and 0.82 for predicting no change", "least_change_taken_as_resolved": "0.45 eV"}}}, "warnings": ["Nothing tests how far the two crystals would react in time, or whether this interface could be grown. Other faces, endings or oxygen contents can give very different values."], "substrate": {"formula": "AlTi4N3", "space_group": "P6_3/mmc", "lattice_lengths_A": [2.978, 2.978, 23.392], "face": "(0001)", "cells_in_the_ending": 1, "outer_planes_before_relaxing": "Ti, N at 1.2 Å, Ti at 2.4 Å", "on_the_relaxed_bare_face": "each element's outermost atom lies at a depth of 0.0 Å for Ti, 1.1 Å for N and 9.4 Å for Al", "bare_work_function_eV": 4.89}, "film": {"formula": "NbN", "space_group": "Fm-3m", "lattice_lengths_A": [4.404, 4.404, 4.404], "face": "(100)", "cells_in_the_ending": 1, "outer_planes_before_relaxing": "NbN, NbN at 2.2 Å", "on_the_relaxed_bare_face": "each element's outermost atom lies at a depth of 0.0 Å for N and 0.4 Å for Nb", "note": "The lattice lengths are the unstrained crystal's, and the bare levels the strained film's.", "bare_work_function_eV": 3.2}, "fit": "5 cells of NbN(100) on 6 of AlTi₄N₃(0001), with [011] along [11-20], in 46.1 Å² and 108 atoms; the film is strained by −0.6% and −4.4% in the plane and +1.1% along its normal", "values": {"work_of_separation_J_per_m2": 3.76, "shortest_distance_across_A": 2.14, "contact_potential_eV": -1.68}, "standard_errors": {}, "definitions": {"work_of_separation_J_per_m2": "The energy to part the interface into two relaxed slabs, with the film still strained.", "shortest_distance_across_A": "The shortest distance between an atom of the substrate and one of the film.", "contact_potential_eV": "The film's work function less the substrate's, on the bare faces that join."}, "search": ["the learned potential PET-MAD, with D3's dispersion, relaxed 32 placings of 2 pairs of endings, and has a work of separation of 4.22 J/m² for this one", "AlTi₄N₃ ends, before relaxing and in one cell of its face, in Ti, N at 1.2 Å, Ti at 2.4 Å", "NbN ends, before relaxing and in one cell of its face, in NbN, NbN at 2.2 Å"], "other_endings": [], "bonding": "shortest distance across 2.14 Å (N–Ti, the film's atom first); contacts within 1.17 times their covalent radii and 0.7 Å of both atoms' shortest: N–Ti 21.7 per nm² at 2.14–2.26 Å, Nb–Ti 10.8 per nm² at 2.65–2.85 Å", "structure": {"cell_A": [[2.978, 0.0, 0.0], [0.0, 15.477, 0.0], [0.0, 0.0, 38.4]], "symbols": "Al Ti N Ti N Ti N Ti Al Ti N Ti N Ti N Ti Al Ti N Ti N Ti N Ti Al Ti N Ti N Ti N Ti Al Ti N Ti N Ti N Ti Al Ti N Ti N Ti N Ti Nb N Nb N Nb N Nb N Nb N Nb N Nb N Nb N Nb N Nb N Nb N Nb N Nb N Nb N Nb N Nb N Nb N Nb N Nb N Nb N Nb N Nb N Nb N Nb N Nb N Nb N Nb N Nb N Nb N Nb N", "substrate_atoms": 48, "positions_from_the_learned_potential_A": [[1.49, 0.86, 7.59], [2.97, 15.48, 9.81], [2.97, 1.72, 10.96], [1.48, 0.86, 12.16], [2.98, 15.45, 13.37], [2.97, 1.72, 14.52], [1.48, 0.88, 15.67], [2.97, 0.2, 16.91], [2.97, 3.43, 7.59], [1.48, 2.58, 9.81], [1.49, 4.3, 10.96], [2.97, 3.44, 12.16], [1.49, 2.59, 13.34], [1.48, 4.31, 14.57], [2.97, 3.38, 15.71], [1.48, 2.55, 16.89], [1.49, 6.01, 7.59], [2.97, 5.16, 9.81], [2.97, 6.88, 10.96], [1.48, 6.02, 12.16], [2.98, 5.18, 13.38], [2.97, 6.89, 14.71], [1.49, 5.97, 15.88], [2.98, 4.96, 16.91], [2.97, 8.59, 7.59], [1.48, 7.74, 9.81], [1.49, 9.46, 10.96], [2.97, 8.6, 12.16], [1.49, 7.74, 13.43], [1.48, 9.44, 14.71], [2.97, 8.56, 15.94], [1.48, 7.59, 17.21], [1.49, 11.17, 7.59], [2.97, 10.32, 9.81], [2.97, 12.04, 10.96], [1.48, 11.18, 12.16], [2.97, 10.32, 13.44], [2.97, 12.06, 14.71], [1.48, 11.24, 15.92], [2.97, 10.31, 17.04], [2.97, 13.75, 7.59], [1.48, 12.9, 9.81], [1.49, 14.62, 10.96], [2.97, 13.76, 12.16], [1.49, 12.88, 13.41], [1.48, 14.58, 14.65], [2.97, 13.81, 15.9], [1.48, 13.08, 17.2], [1.5, 4.12, 30.52], [0.01, 5.67, 30.81], [0.0, 5.67, 28.58], [1.49, 4.12, 28.36], [1.49, 4.12, 26.19], [2.98, 5.67, 26.19], [2.97, 5.62, 24.07], [1.48, 4.09, 23.79], [1.49, 4.08, 21.54], [2.97, 5.64, 21.76], [2.97, 5.63, 19.5], [1.49, 4.19, 18.37], [1.5, 1.02, 30.52], [0.01, 2.57, 30.81], [0.0, 2.58, 28.58], [1.49, 1.03, 28.36], [1.49, 1.03, 26.19], [2.98, 2.57, 26.19], [2.97, 2.56, 24.08], [1.48, 1.03, 23.78], [1.49, 1.03, 21.54], [2.98, 2.56, 21.69], [2.97, 2.57, 19.33], [1.48, 0.98, 18.42], [1.5, 13.4, 30.52], [0.01, 14.95, 30.81], [0.0, 14.96, 28.58], [1.49, 13.41, 28.36], [1.49, 13.41, 26.19], [2.98, 14.96, 26.19], [2.97, 14.96, 24.07], [1.48, 13.41, 23.8], [1.48, 13.4, 21.52], [2.97, 14.94, 21.76], [2.97, 14.97, 19.5], [1.48, 13.32, 19.27], [1.5, 10.31, 30.52], [0.01, 11.86, 30.81], [0.0, 11.86, 28.58], [1.49, 10.31, 28.36], [1.49, 10.31, 26.19], [2.98, 11.86, 26.19], [2.97, 11.87, 24.08], [1.48, 10.3, 23.85], [1.49, 10.3, 21.63], [2.97, 11.87, 21.8], [2.97, 11.72, 19.53], [1.48, 10.22, 18.59], [1.5, 7.21, 30.52], [0.01, 8.76, 30.81], [0.0, 8.77, 28.58], [1.49, 7.22, 28.36], [1.49, 7.22, 26.19], [2.98, 8.77, 26.19], [2.97, 8.73, 24.08], [1.48, 7.18, 23.81], [1.49, 7.19, 21.54], [2.97, 8.72, 21.82], [2.97, 8.86, 19.57], [1.49, 7.27, 19.28]], "relaxed_positions_A": [[1.49, 0.86, 7.59], [2.97, 15.48, 9.81], [2.97, 1.72, 10.96], [1.48, 0.86, 12.16], [2.97, 15.46, 13.38], [2.97, 1.74, 14.57], [1.48, 0.88, 15.7], [2.97, 0.19, 16.93], [2.97, 3.43, 7.59], [1.48, 2.58, 9.81], [1.49, 4.3, 10.96], [2.97, 3.44, 12.16], [1.48, 2.58, 13.35], [1.48, 4.3, 14.58], [2.97, 3.4, 15.73], [1.48, 2.56, 16.91], [1.49, 6.01, 7.59], [2.97, 5.16, 9.81], [2.97, 6.88, 10.96], [1.48, 6.02, 12.16], [2.97, 5.18, 13.39], [2.97, 6.9, 14.71], [1.48, 6.0, 15.9], [2.97, 4.97, 16.91], [2.97, 8.59, 7.59], [1.48, 7.74, 9.81], [1.49, 9.46, 10.96], [2.97, 8.6, 12.16], [1.48, 7.75, 13.43], [1.48, 9.44, 14.73], [2.97, 8.55, 15.94], [1.48, 7.63, 17.19], [1.49, 11.17, 7.59], [2.97, 10.32, 9.81], [2.97, 12.04, 10.96], [1.48, 11.18, 12.16], [2.97, 10.32, 13.45], [2.97, 12.06, 14.72], [1.48, 11.25, 15.94], [2.97, 10.31, 17.06], [2.97, 13.75, 7.59], [1.48, 12.9, 9.81], [1.49, 14.62, 10.96], [2.97, 13.76, 12.16], [1.48, 12.89, 13.43], [1.48, 14.6, 14.67], [2.97, 13.81, 15.9], [1.48, 13.08, 17.19], [1.49, 4.09, 30.56], [-0.0, 5.63, 30.85], [-0.01, 5.64, 28.62], [1.48, 4.09, 28.4], [1.48, 4.09, 26.22], [2.97, 5.64, 26.22], [2.97, 5.61, 24.09], [1.48, 4.08, 23.82], [1.48, 4.07, 21.55], [2.97, 5.63, 21.78], [2.97, 5.59, 19.49], [1.48, 4.25, 18.38], [1.49, 0.99, 30.56], [-0.0, 2.54, 30.85], [-0.01, 2.54, 28.62], [1.48, 1.0, 28.4], [1.48, 1.0, 26.22], [2.97, 2.54, 26.22], [2.97, 2.54, 24.09], [1.48, 1.01, 23.79], [1.48, 1.02, 21.55], [2.97, 2.55, 21.76], [2.97, 2.54, 19.34], [1.48, 0.96, 18.45], [1.49, 13.37, 30.56], [-0.0, 14.92, 30.85], [-0.01, 14.93, 28.62], [1.48, 13.38, 28.4], [1.48, 13.38, 26.22], [2.97, 14.93, 26.22], [2.97, 14.96, 24.09], [1.48, 13.41, 23.86], [1.48, 13.39, 21.52], [2.97, 14.94, 21.78], [2.97, 14.96, 19.49], [1.48, 13.32, 19.31], [1.49, 10.28, 30.56], [-0.0, 11.82, 30.85], [-0.01, 11.83, 28.62], [1.48, 10.28, 28.4], [1.48, 10.28, 26.22], [2.97, 11.83, 26.22], [2.97, 11.85, 24.1], [1.48, 10.29, 23.87], [1.48, 10.29, 21.65], [2.97, 11.85, 21.8], [2.97, 11.71, 19.53], [1.48, 10.2, 18.61], [1.49, 7.18, 30.56], [-0.0, 8.73, 30.85], [-0.01, 8.74, 28.62], [1.48, 7.19, 28.4], [1.48, 7.19, 26.22], [2.97, 8.73, 26.22], [2.97, 8.73, 24.1], [1.48, 7.17, 23.86], [1.48, 7.19, 21.55], [2.97, 8.73, 21.82], [2.97, 8.82, 19.59], [1.48, 7.23, 19.31]], "largest_force_eV_per_A": 0.073}, "run_times": ["structure search with the learned potential PET-MAD and D3 (108 atoms): 125 s on 16 vCPUs (AMD EPYC).", "r²SCAN+rVV10 relaxation of a slab in our DFT code, 3 runs (48 to 108 atoms): 63 to 664 s each on 16 vCPUs (Intel Xeon).", "r²SCAN+rVV10 single point of a slab in our DFT code, 3 runs (48 to 108 atoms): 42 to 324 s each on 16 vCPUs (Intel Xeon)."]}